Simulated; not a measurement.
{"formula": "Mg2GaSbN4", "space_group": "Pmn2_1", "property": "dielectric response", "method": {"name": "r²SCAN perturbation theory, at 0 K", "program": "dft", "known_error": "In our tests against measurements, in r²SCAN, electronic permittivities of main-group and closed-shell compounds were typically 4% too high (65 crystals), and static ones under 20 were 4% off (85, mostly measured at room temperature)."}, "notes": ["The indices and the reflectance, at normal incidence, hold well below the gap and above the vibrations, and the polarisability is by Clausius and Mossotti's relation. A single permittivity is a mean over directions, and the single index and the reflectance follow from the mean electronic permittivity. The principal indices are listed lowest first, and the birefringence is their spread.", "Tensors have x along a and y in the plane of a and b, and a Born tensor is that of the atom at its site's listed position, with a row for each direction of the field. An element's sites are numbered in the structure's order.", "The listed frequencies are harmonic, at Γ and transverse, with each degenerate set given once. Stability away from Γ wasn't calculated.", "The static permittivity is for a cell that keeps its shape, so it leaves out any part from a piezoelectric strain.", "The values leave out spin–orbit coupling.", "The remaining notes are on the crystal's structure and ground state.", "The gap in r²SCAN is typically 20 to 30% too narrow, by our tests."], "caution": "Some of these results are doubtful; see the notes after them.", "values": {"static_permittivity": 9.11, "electronic_permittivity": 5.14, "ionic_permittivity": 3.97, "refractive_index": 2.27, "principal_refractive_indices": [2.185, 2.295, 2.321], "birefringence": 0.136, "reflectance_below_the_gap": 0.151, "electronic_polarisability_Å3_per_formula_unit": 14.2, "static_permittivity_tensor": [[9.64, 0, 0], [0, 7.86, 0], [0, 0, 9.84]], "electronic_permittivity_tensor": [[5.39, 0, 0], [0, 4.78, 0], [0, 0, 5.27]], "born_charges_e": [{"site": "Mg", "mean": 1.93, "tensor": [[1.63, 0.1, -0.13], [-0.13, 2.18, -0.06], [0.14, 0.25, 1.96]]}, {"site": "Ga", "mean": 2.68, "tensor": [[3.2, 0, 0], [0, 2.06, -0.2], [0, 0.61, 2.77]]}, {"site": "Sb", "mean": 3.36, "tensor": [[3.75, 0, 0], [0, 2.72, 0.11], [0, -0.42, 3.62]]}, {"site": "N1", "mean": -2.41, "tensor": [[-2.02, 0, 0], [0, -2.36, 0.27], [0, 0.23, -2.83]]}, {"site": "N2", "mean": -2.4, "tensor": [[-2.02, 0, 0], [0, -2.21, -0.25], [0, -0.26, -2.97]]}, {"site": "N3", "mean": -2.54, "tensor": [[-3.08, -0.12, 0.05], [0.03, -2.29, 0.17], [0.05, 0, -2.25]]}], "infrared_active_frequencies_cm-1": [139, 148, 166, 203, 216, 219, 235, 239, 276, 297, 321, 349, 365, 369, 377, 377, 471, 475, 492, 515, 536, 538, 547, 563, 570, 576, 602, 609, 620, 656, 670, 672, 697, 699, 710], "permittivity_that_each_adds": [0.0, 0.0, 0.0, 0.0, 0.0, 0.1, 0.0, 0.02, 0.01, 0.02, 0.02, 0.03, 0.0, 0.11, 0.0, 0.0, 0.0, 0.87, 0.13, 0.77, 0.15, 0.25, 0.45, 0.01, 0.31, 0.11, 0.0, 0.0, 0.33, 0.0, 0.11, 0.01, 0.05, 0.05, 0.05], "other_optical_frequencies_cm-1": [109, 183, 240, 245, 321, 477, 509, 513, 592, 625], "highest_polar_longitudinal_frequency_cm-1": 762}, "structure": {"cell": {"a": 6.55, "b": 5.872, "c": 5.34}, "sites": [["Mg", "4b", 0.2497, 0.1658, 0], ["Ga", "2a", 0, 0.3377, 0.4949], ["Sb", "2a", 0, 0.6579, 0.9945], ["N", "2a", 0, 0.3436, 0.1298], ["N", "2a", 0, 0.6499, 0.6212], ["N", "4b", 0.2482, 0.1757, 0.6063]], "relaxed_in": "r²SCAN", "starting_structure": "a calculated one from the Alexandria database"}, "ground_state": {"method": "r²SCAN", "program": "dft", "energy_above_hull_meV_per_atom": 3, "magnetic_order": "none"}, "notes_on_the_results": {"notes": ["The k-mesh may be coarse for the vibrations. It wasn't refined further, since a small error in their forces would change the static permittivity by under 4%.", "Of the 3.97 that the ions add to the mean permittivity, 0.87 comes from the vibration at 475 cm⁻¹ (kinetic energy 71% N and 26% Mg), 0.77 from that at 515 cm⁻¹ (69% N and 30% Mg) and 0.45 from that at 547 cm⁻¹ (85% N). The lowest vibration that adds 0.1 or more is at 369 cm⁻¹ (71% Mg and 12% Ga), and adds 0.11. The polar vibrations' mean frequency, weighted by what each adds and taken over inverse squares, is 485 cm⁻¹.", "The lowest optical vibration's kinetic energy is 56% Sb, 33% Ga and 11% N, and the highest one's 96% N."]}, "run_times": {"this_property": ["r²SCAN DFPT Γ-point phonons, permittivity and Born charges with their ground state (16 atoms, 72 k-points, 336-point k-mesh for the density and further k-points of its own for the field's response): 1.8 min on 16 vCPUs (AMD EPYC)."]}}